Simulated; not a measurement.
{"formula": "NaO3", "space_group": "Imm2", "property": "lattice thermal conductivity", "of": {"temperature_K": 300}, "method": {"name": "the phonons' Boltzmann equation with three-phonon, four-phonon and isotope scattering but none by spins, and wave-like tunnelling between branches, on forces from r²SCAN", "program": "The DFT code, phono3py 4.13 and FourPhonon 1.3, with our own scripts for the force constants", "known_error": "In our tests near 300 K, some in PBEsol, crystals that were too anharmonic for this method or had imaginary modes came out at 0.3 to 4 times the measured value."}, "notes": ["An element's sites are numbered in the order in which the structure lists them.", "Wavevectors q are in the reciprocal axes of the conventional cell.", "The remaining notes are on the crystal's structure and ground state.", "r²SCAN can choose the wrong magnetic order, or give one to a crystal that really has none."], "caution": "Some of these results are doubtful; see the notes after them.", "structure": {"cell": {"a": 3.433, "b": 5.307, "c": 5.684}, "sites": [["Na", "2a", 0, 0, 0], ["O", "2a", 0, 0, 0.4871], ["O", "4d", 0, 0.21, 0.6186]], "relaxed_in": "r²SCAN", "starting_structure": "a measured one from the Crystallography Open Database"}, "values": {"conductivity_W_per_m_K": null}, "ground_state": {"method": "r²SCAN", "program": "dft", "energy_above_hull_meV_per_atom": 31, "magnetic_order": "antiferromagnetic"}, "notes_on_the_results": {"notes": ["The conductivity isn't settled, since the calculation gives its phonons a mean width of 29.3% of their frequencies, counting none as over 100%, which is too wide for the method, whose limit is 8%. That width may be the method's error, since the crystal has stiff bonds, with phonons up to 1095 cm⁻¹, and where such bonds swing, as in a molecular ion, this method can overstate four-phonon scattering. Without four-phonon scattering, whose calculated rates are unsure once they are so high, the mean width would be 3.0%. The fitted force constants give no imaginary phonon.", "The solution itself came to 1.11 W/(m K), as a mean over directions. That and the figures below may be far off, and count as no values. In our tests, crystals that were too anharmonic mostly came out at 0.4 to 0.9 times their measured conductivities, but CuI at 4 times. The force constants were fitted to the forces in 140 randomly displaced supercells, with Born charges found by perturbation theory with PBEsol, on the crystal as relaxed in that.", "By direction, the solution came to 0.76 W/(m K) along a, 1.61 along b and 0.95 along c.", "The forces are those of the antiferromagnetic state that was calculated, at 0 K. Its spins then have less symmetry than the crystal, so the fit averages the force constants over their domains, and misses the harmonic forces by 1.8%. Heat that the spins carry is left out, and so is their scattering of phonons. That scattering would lower the lattice's part, above all where the spins are disordered. In our test at 300 K, MnF₂, MnO and MnTe, and NiO and Fe₂O₃ with a U, came out at 0.7 to 1.4 times their measured conductivities, but Cr₂O₃ at 3.4 times.", "The heat capacity is 2.49 MJ/(m³ K). In displacements as large as classical thermal motion's, the cubic forces are 21% of the harmonic ones. The strongest bonds set that figure, which says little of a loosely held atom. Over all the modes, most of which carry little heat, the phonons' widths are on average 29.3% of their frequencies, and would be 3.0% without four-phonon scattering. Four-phonon collisions make 56% of the scattering of those that carry the heat.", "Half of the heat is carried by phonons below 58 cm⁻¹, and nine tenths below 149, in a spectrum that reaches 1095 and whose widest gap runs from 291 to 663. Half is carried by free paths of over 4.0 nm, in modes that hold 1.2% of the heat capacity. Half is carried by phonons that are faster than 2.5 km/s, and half by those that live longer than 1.5 ps. These medians follow whichever modes still carry the heat, so more scattering can raise them. Those figures are of the mean over directions. In the worst one, half of the heat is carried by modes that hold 0.39% of the heat capacity, and the carriers' velocities have a median component that way of 1.8 km/s, and their lifetimes a median of 2.0 ps. In the best, those are 0.79%, 2.5 km/s and 1.1 ps.", "By frequency, in steps of 25 cm⁻¹ from zero, the shares of the heat are 16, 27, 21, 13, 6, 7, 2, 2 and 2%, with 3% above 225. By branch, counted from the lowest at each wavevector, the first 6 carry 17, 33, 34, 7, 2 and 1%, and the other 6 together 5%.", "These are the 8 modes with the largest shares of the heat on this mesh of 4,114 wavevectors, each with its number of equivalent wavevectors, its frequency, speed and lifetime, and their joint share: branch 3 at q = (1/17, 0, 1/11), ×4, 30 cm⁻¹, 3.8 km/s, 12 ps, 3.0%; branch 3 at q = (0, 1/11, 1/11), ×4, 40 cm⁻¹, 5.6 km/s, 5.4 ps, 2.9%; branch 3 at q = (0, 1/11, 0), ×2, 35 cm⁻¹, 6.0 km/s, 7.3 ps, 2.7%; branch 1 at q = (1/17, 0, 0), ×2, 10 cm⁻¹, 1.8 km/s, 76 ps, 2.7%; branch 3 at q = (0, 0, 1/11), ×2, 24 cm⁻¹, 4.5 km/s, 11 ps, 2.1%; branch 3 at q = (1/17, 1/11, 1/11), ×8, 45 cm⁻¹, 5.1 km/s, 2.1 ps, 1.7%; branch 2 at q = (1/17, 1/11, 0), ×4, 20 cm⁻¹, 2.4 km/s, 14 ps, 1.5%; branch 2 at q = (0, 1/11, 0), ×2, 16 cm⁻¹, 2.9 km/s, 15 ps, 1.3%. The modes nearest Γ also stand for the longer waves that the mesh misses, so their shares, and those of the lowest frequencies, depend on the mesh. The four-phonon rates are sampled at random, so the lifetime and share of a mode that is scattered mostly that way can be far off.", "It would be the same with one isotope of each element, and 1% lower by relaxation times, which treat every collision as resisting the flow. Tunnelling between modes gives 35% of it, or 0.39 W/(m K), which is left out of the shares of the heat above. Our own correction for the longest sound waves, which phono3py's mesh samples poorly, gives 7% of the conductivity. In grains of 100 nm, whose walls scatter every phonon, it is 1.02 W/(m K), or 92% as much. That includes 0.39 W/(m K) of tunnelling, which was calculated again with the walls' scattering added to the modes' widths. Of the heat in those grains, tunnelling aside, half is carried below 67 cm⁻¹ and nine tenths below 155, and the lowest three branches carry 82%. With tunnelling, the conductivity within such a grain is 0.68 W/(m K) along a, 1.52 along b and 0.88 along c. Tunnelling isn't calculated again for the mean value with one isotope of each element, but is held at 0.39 W/(m K). No value is given without four-phonon scattering, since it came out over three times as high or unphysical, as can happen where a mode has almost no three-phonon decay on the mesh.", "By the fitted force constants, the lowest optical mode at Γ is 147 cm⁻¹, moving the atoms mostly along a, with 70% of its kinetic energy on O (69% on O1) and 30% on Na; and the lowest mode of the waves that double the cell, at q = (0, 1/2, 1/2), is 53 cm⁻¹, moving the atoms mostly along a, with 57% of its kinetic energy on O (57% on O2) and 43% on Na. A mode can be low because its atoms are heavy, so these shares needn't show which atom is held most loosely.", "At 300 K its phonons are strongly damped. Heat then also shifts their frequencies, which is left out, and can change the value by a third or more. The widths and the four-phonon share may be too high, and the conductivity too low, since the crystal has stiff bonds, with phonons up to 1095 cm⁻¹, and where such bonds swing, as in a molecular ion, this method can overstate four-phonon scattering.", "A separate calculation of its harmonic spectrum, by frozen waves, found no imaginary mode at its own wavevectors.", "The remaining notes are on the crystal's structure and ground state.", "Where a spin is spread over several atoms, as here, the gap in r²SCAN was typically about half of HSE06's in our tests."]}, "run_times": {"this_property": ["Drawing of randomly displaced supercells: 2 s on 4 vCPUs (AMD EPYC).", "r²SCAN single point, 114 runs (spin-polarised): from 6 s (32 atoms, 12 k-points) to 26 s (40 atoms, 36 k-points) on 16 vCPUs (AMD EPYC), summing to 19 min.", "r²SCAN single point, 30 runs (24 atoms, spin-polarised): from 9 s to 12 s (both of those: 18 k-points) on 4 vCPUs (AMD EPYC), summing to 5.3 min.", "PBEsol single point, 2 runs (8 atoms, spin-polarised): 3 s (96 k-points) and 17 s (384 k-points) on 4 vCPUs.", "PBEsol relaxation (8 atoms, 192 k-points, spin-polarised, 8 steps): 12 s on 4 vCPUs (Intel Xeon Platinum 8488C).", "PBEsol single point with band energies, 2 runs (8 atoms, 384 k-points, spin-polarised): 12 s (bands at 52 k-points) and 22 s (bands at 340 k-points) on 4 vCPUs.", "PBEsol DFPT permittivity and Born charges with their ground state (8 atoms, 243 k-points, further k-points of its own for the field's response, spin-polarised): 25 s on 16 vCPUs (AMD EPYC).", "phono3py and FourPhonon, phonon Boltzmann transport with three-phonon scattering and randomly sampled four-phonon processes, after a fit of force constants to given forces (4 atoms, 4,114 three-phonon q-points): 9.1 min on 16 vCPUs (AMD EPYC).", "Together these used 8.1 vCPU-hours."]}}